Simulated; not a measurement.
{"formula": "Y2MnC4", "space_group": "P-1", "property": "altermagnetism and spin splitting", "method": {"name": "r²SCAN", "program": "dft", "known_error": "Its classing of a given order agreed with a second analysis for all 137 antiferromagnets in our tests, so it is as sure as the calculated order and structure."}, "notes": ["In the calculated order, spins are opposed in half of the Mn–Mn pairs at 2.55 Å. The real crystal's pattern can be another.", "The remaining notes are on the crystal's structure and ground state.", "r²SCAN can give a metal moments that are too large, or that the real one lacks, and can choose the wrong order."], "structure": {"cell": {"a": 5.108, "b": 6.597, "c": 6.625, "alpha": 70.46, "beta": 67.48, "gamma": 67.85}, "sites": [["Y", "2i", 0.1461, 0.2008, 0.0107], ["Y", "2i", 0.3505, 0.4894, 0.3006], ["Mn", "2i", 0.2482, 0.0041, 0.5009], ["C", "2i", 0.0532, 0.7436, 0.5945], ["C", "2i", 0.1311, 0.5298, 0.714], ["C", "2i", 0.3719, 0.781, 0.9722], ["C", "2i", 0.4129, 0.9071, 0.7598]], "relaxed_in": "r²SCAN", "starting_structure": "a calculated one from the Materials Project"}, "values": {"is_altermagnet": false, "largest_spin_moment_within_a_sphere_μB": 2.2}, "ground_state": {"method": "r²SCAN", "program": "dft", "energy_above_hull_meV_per_atom": 23, "magnetic_order": "antiferromagnetic"}, "notes_on_the_results": {"notes": ["It isn't an altermagnet, since a translation takes one spin's atoms to the other's, which makes the two spins' bands the same at every k-point. None of the orders that were searched is one.", "The remaining notes are on the crystal's structure and ground state.", "The crystal's relaxation began in space group Ibam with 14 atoms in the primitive cell, and didn't keep that symmetry."]}}